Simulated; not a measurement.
{"film": "amorphous In–Ga oxide (In:Ga = 1:1)", "defect": "an oxygen vacancy", "method": "Plane-wave PAW DFT in VASP 6.6.1, with the potentials In_d, Ga_d_GW, Zn, O and H, at 450 eV, in a periodic amorphous cell of about 72 metal atoms, made self-consistent at the one k-point (¼, ¼, ¼). Each run begins with a rough one in PBEsol, which in a charged cell gives a BRMIX warning, as it starts from neutral atoms. Every run is a single point at a structure that r²SCAN relaxed in our DFT code, in a cell that a learned potential had quenched. A defect's structure is a minimum from a search about one site. It needn't be the lowest there, nor its charge the stable one. The cell has one defect for about 100 O, and a uniform background cancels any charge. Its O are matched to the perfect film's by the least movement, which also names any vacant site, and a distance from the defect is from the nearest of that site and its H. The O K edge is the absorption of X-rays by one O's 1s electron, in the dipole approximation, as the mean of three polarisations. The cell is made self-consistent, without spin, with a whole 1s electron or half of one taken from that O and from the cell, in the meta-GGA r²SCAN or LAK. With that density held, the empty levels are found at four special k-points. A line's energy is its level, plus the cost in total energy of the whole hole in the same functional, plus one constant for each method, which puts crystalline ZnO's highest peak at 537.6 eV, the median of seven published spectra, which span 1.1 eV. Lines are Gaussians, 1 eV wide at half height, and there are no vibrations or excitations of a second electron. Everything is for 528 to 548 eV. The edge is where the cross-section first reaches 0.25 Mb, the mean energy is weighted by it, and a peak is a maximum that stands out by 3% of the highest. An initial-state shift is the depth of r²SCAN's 1s level with no hole, less the mean in the perfect cell. For that, the levels of the half of the atoms that lie furthest from the defect are aligned with the perfect cell's. The O is the hydroxyl's, or at a vacancy the one within 4 Å whose level the vacancy changes most, up or down. It's compared with the O at the same site of the perfect film. A film's spectrum would be the mean over all its O. The initial-state shifts aren't corrected for the charged defect's periodic images or background. In, Ga and Zn count as bonded to O within 2.65, 2.35 and 2.5 Å, and to H within 2.45, 2.2 and 2.25, and H to O within 1.3.", "film's_making": "The film is modelled by 8 cubic, periodic and stoichiometric cells of 180 atoms, with no surface and no hydrogen of their own. A learned potential cooled each from a melt, at 10 K/ps from 1,900 to 700 K, at no pressure. r²SCAN relaxed the cells to zero pressure, though a cube keeps a shear stress of about 1 GPa, and aged them: it put a vacancy (neutral, and +2) or a proton at each O, or a hydride beside each metal atom, relaxed, undid that and relaxed again, and kept any form that was over 0.04 eV lower with no O–O or metal–metal bond. A wider search can still find lower ones. A sputtered or ALD film isn't made so, and its structure may differ.", "known_errors": "At three sites in r²SCAN with a whole hole, a 3×3×3 mesh in place of the four k-points changed the cross-section by 1% on average, and moved the edge and peaks by at most 0.1 eV, though a faint peak can come or go. No larger cell was tried, and no second code has repeated a spectrum.", "lab_check": "Six measured peaks of crystalline β-Ga₂O₃, In₂O₃ and Mg(OH)₂ were compared with our nearest ones. On the scale that we had fixed beforehand, from the highest peaks of ZnO and MgO, r²SCAN's with a whole hole were 1.0 eV off on average, or 30% of the peaks' spacing, which misses our bar of 15%. That matched different peaks of MgO, so after seeing the spectra we set the scale here on ZnO alone. On it the miss is 0.5 eV (15%) with a whole hole in either functional, which is no fresh test. Half a hole does as well on the oxides, but gives no separate first peak in the hydroxide. The heights weren't checked, and we found no measured spectrum of a film like these or of a defect.", "series": "O K edges: oxygen vacancies in amorphous In–Ga oxide (In:Ga = 1:1)", "cell": {"name": "cell 2, site 170", "atoms_with_no_defect": "In36 Ga36 O108", "side_Å": 13.21, "film's_density_g/cm³": 6.02}, "charge": "+2", "metals_about_the_vacant_site_in_the_perfect_film": "In2Ga", "atoms_within_4_Å_of_the_defect_or_described_below,_by_their_numbers_in_this_cell,_xyz_in_Å": "the vacant site: 0.00 0.00 0.00; O 89: 0.52 1.43 -1.48; In 11: 2.08 0.28 -0.72; In 30: -2.02 1.24 0.28; O 107: 1.24 -0.53 2.29; O 149: -1.96 -0.14 1.94; Ga 70: -0.53 -1.19 2.46; O 146: -0.98 -2.49 0.97; O 134: -2.76 -0.52 -0.52; O 140: -0.75 2.76 0.66; Ga 66: -0.61 0.88 -2.88; O 116: 2.70 -1.50 0.14; O 78: -0.73 -0.93 -2.99; Ga 45: 0.85 -1.85 -2.67; O 117: -2.15 1.63 -2.06; Ga 36: -2.76 -1.87 0.75; O 106: 2.29 -0.77 -2.54; O 81: 0.66 -3.18 -1.46; In 5: -0.02 3.52 -1.18; Ga 40: 2.52 -1.92 1.95; O 173: 3.40 1.60 0.07; Ga 58: 1.16 0.77 3.69", "about_this_form": ["The film doesn't go back once this defect is undone, so its changes include a lasting rearrangement."], "O": "atom 89", "is": "the most changed O within 4 Å", "neighbours_(and_how_many_O_each_metal_has)": "Ga at 1.89 Å (4 O), In at 2.08 Å (4 O), In at 2.18 Å (5 O)", "from_the_defect_Å": 2.12, "in_the_perfect_film": "Ga at 1.86 Å (4 O), In at 2.11 Å (5 O), In at 2.17 Å (5 O)", "moved_from_there_Å": 0.7, "initial-state_shift_in_r²SCAN_eV": 0.61, "of_which_the_change_from_the_perfect_film_eV": 0.78, "absorption_in_the_perfect_film": {"cross-section_in_Mb_at_every_0.5_eV_from_528_eV": {"r²SCAN, whole hole": "0.00 0.00 0.00 0.00 0.00 0.02 0.06 0.16 0.37 0.68 0.90 1.05 1.02 0.81 0.66 0.63 0.62 0.71 0.84 0.87 0.82 0.77 0.67 0.60 0.55 0.48 0.43 0.37 0.29 0.28 0.32 0.35 0.34 0.35 0.37 0.36 0.32 0.28 0.29 0.32 0.33", "r²SCAN, half a hole": "0.00 0.00 0.00 0.00 0.02 0.04 0.09 0.20 0.38 0.58 0.78 0.92 0.91 0.88 0.87 0.77 0.74 0.85 0.97 0.99 1.02 0.99 0.91 0.85 0.74 0.68 0.59 0.43 0.35 0.38 0.42 0.42 0.42 0.44 0.43 0.38 0.33 0.32 0.36 0.37 0.35", "LAK, whole hole": "0.00 0.00 0.00 0.00 0.00 0.02 0.07 0.16 0.38 0.67 0.88 1.02 0.99 0.82 0.69 0.61 0.59 0.68 0.82 0.86 0.80 0.73 0.65 0.57 0.52 0.45 0.40 0.36 0.29 0.28 0.32 0.34 0.34 0.36 0.37 0.35 0.31 0.28 0.29 0.31 0.32"}, "peaks_in_eV_(and_Mb)": {"r²SCAN, whole hole": "533.7 (1.07), 537.4 (0.87), 545.0 (0.37)", "r²SCAN, half a hole": "533.7 (0.93), 538.1 (1.02), 544.6 (0.44)", "LAK, whole hole": "533.7 (1.04), 537.4 (0.87), 544.9 (0.37)"}, "edge_eV": {"r²SCAN, whole hole": 531.76, "r²SCAN, half a hole": 531.67, "LAK, whole hole": 531.74}, "mean_energy_eV": {"r²SCAN, whole hole": 538.22, "r²SCAN, half a hole": 538.51, "LAK, whole hole": 538.2}}, "absorption_with_the_defect": {"cross-section_in_Mb_at_every_0.5_eV_from_528_eV": {"r²SCAN, whole hole": "0.00 0.00 0.00 0.00 0.00 0.04 0.13 0.27 0.50 0.80 0.93 0.92 0.89 0.83 0.78 0.69 0.55 0.49 0.55 0.68 0.64 0.51 0.54 0.57 0.57 0.58 0.54 0.46 0.40 0.36 0.38 0.41 0.43 0.46 0.45 0.38 0.32 0.31 0.35 0.37 0.35", "r²SCAN, half a hole": "0.00 0.00 0.00 0.00 0.01 0.05 0.15 0.30 0.51 0.76 0.97 1.06 0.93 0.79 0.84 0.81 0.67 0.65 0.78 0.84 0.70 0.66 0.68 0.70 0.75 0.73 0.66 0.56 0.46 0.44 0.46 0.47 0.53 0.57 0.50 0.40 0.35 0.38 0.41 0.39 0.37", "LAK, whole hole": "0.00 0.00 0.00 0.00 0.01 0.08 0.18 0.28 0.54 0.84 0.95 0.88 0.82 0.78 0.77 0.69 0.55 0.47 0.50 0.64 0.60 0.48 0.52 0.54 0.54 0.55 0.52 0.45 0.40 0.37 0.39 0.42 0.42 0.43 0.41 0.35 0.31 0.31 0.35 0.37 0.34"}, "peaks_in_eV_(and_Mb)": {"r²SCAN, whole hole": "533.1 (0.94), 537.7 (0.70), 540.4 (0.58), 544.6 (0.46)", "r²SCAN, half a hole": "533.4 (1.07), 535.2 (0.86), 537.3 (0.85), 540.2 (0.75), 544.4 (0.57), 547.0 (0.41)", "LAK, whole hole": "532.9 (0.95), 537.7 (0.66), 540.4 (0.55), 544.5 (0.43)"}, "edge_eV": {"r²SCAN, whole hole": 531.45, "r²SCAN, half a hole": 531.34, "LAK, whole hole": 531.39}, "mean_energy_eV": {"r²SCAN, whole hole": 538.41, "r²SCAN, half a hole": 538.58, "LAK, whole hole": 538.34}}, "change_from_the_perfect_film_eV": {"edge": {"r²SCAN, whole hole": -0.31, "r²SCAN, half a hole": -0.33, "LAK, whole hole": -0.35}, "mean energy": {"r²SCAN, whole hole": 0.19, "r²SCAN, half a hole": 0.07, "LAK, whole hole": 0.14}}, "run_times": ["r²SCAN ground state, with core levels and field gradients, in VASP, 2 runs (179 to 180 atoms): 407 to 757 s each on 16 vCPUs (AMD EPYC, Intel Xeon).", "r²SCAN single point with a core hole, and its absorption at that density, in VASP, 2 runs (179 to 180 atoms): 1,552 to 2,302 s each on 16 vCPUs (Intel Xeon).", "r²SCAN single point with half a core hole, and its absorption at that density, in VASP, 2 runs (179 to 180 atoms): 2,059 to 2,989 s each on 16 vCPUs (Intel Xeon).", "LAK single point with a core hole, and its absorption at that density, in VASP, 2 runs (179 to 180 atoms): 2,860 to 3,671 s each on 16 vCPUs (AMD EPYC).", "LAK ground state, with core levels and field gradients, in VASP, 2 runs (179 to 180 atoms): 726 to 753 s each on 16 vCPUs (Intel Xeon)."]}